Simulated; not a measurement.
{"series": "Loss of NEt2 from Y(NEt2)Z2 as a radical, in the gas", "what_changes": "the ligand Z, which stays", "about": "These values are gathered from the members' own records, and the series may have further members that aren't given here. A pair of members is compared in the methods that have both. The methods disagree on it if two put it in opposite orders, each by more than any stated margin, and it's otherwise too close to tell if one is within that margin. Signs are counted likewise. A percentage is null where the mean size is within the margin. Agreement between methods doesn't show that they're right.", "quantities": [{"quantity": "the reaction's enthalpy at 298 K, in kJ/mol", "methods_and_checks": ["Single points, in Gaussian bases, on PBE0-D3(BJ) structures, with shared vibrational and spin–orbit terms. CCSD(T) is in a triple-zeta basis, with MP2's correction to quadruple zeta. A member may never have been made. The check that follows covers only the members that are marked as within it. On 30 measured transition metals' bond enthalpies (nearly all to F, Cl or methyl, and none of them to Zr or Hf), ωB97M-V is off by a mean of 18 kJ/mol (4.8%), and passes the marks that were set beforehand."], "members": [{"member": "YCp2(NEt2) (Z = Cp)", "note": "The DFT code warned of YCp2 in CCSD(T) (large singles), so that method's value is less sure.", "ωB97M-V": 354.3, "PBE0-D3(BJ)": 332.5, "r²SCAN-D4": 325.1, "ωB97M(2)": 346.3, "CCSD(T)": 355.9}, {"member": "YCl2(NEt2) (Z = Cl)", "ωB97M-V": 372.5, "PBE0-D3(BJ)": 356.7, "r²SCAN-D4": 349.7, "ωB97M(2)": 368.2, "CCSD(T)": 378.1}, {"member": "Y(NEt2)3 (Z = NEt2, diethylamido)", "ωB97M-V": 369.9, "PBE0-D3(BJ)": 345.9, "r²SCAN-D4": 337.3, "ωB97M(2)": 358.3, "CCSD(T)": 368.8}], "agreement": {"margin": 4.0, "all methods": {"on_each_member's_sign": {"agree": 3, "disagree": 0}, "on_each_pair's_order": {"agree": 2, "disagree": 0, "too_close_to_tell": 1}}, "PBE0-D3(BJ) against ωB97M-V": {"on_each_member's_sign": {"agree": 3, "disagree": 0}, "on_each_pair's_order": {"agree": 2, "disagree": 0, "too_close_to_tell": 1}, "mean_difference": -20.5, "mean_absolute_difference_as_percent_of_the_mean_size": 5.6, "mean_absolute_difference_in_changes_between_members_as_percent_of_their_mean_size": 45.1}, "r²SCAN-D4 against ωB97M-V": {"on_each_member's_sign": {"agree": 3, "disagree": 0}, "on_each_pair's_order": {"agree": 2, "disagree": 0, "too_close_to_tell": 1}, "mean_difference": -28.2, "mean_absolute_difference_as_percent_of_the_mean_size": 7.7, "mean_absolute_difference_in_changes_between_members_as_percent_of_their_mean_size": 53.8}, "ωB97M(2) against ωB97M-V": {"on_each_member's_sign": {"agree": 3, "disagree": 0}, "on_each_pair's_order": {"agree": 2, "disagree": 0, "too_close_to_tell": 1}, "mean_difference": -7.97, "mean_absolute_difference_as_percent_of_the_mean_size": 2.2, "mean_absolute_difference_in_changes_between_members_as_percent_of_their_mean_size": 40.1}, "CCSD(T) against ωB97M-V": {"on_each_member's_sign": {"agree": 3, "disagree": 0}, "on_each_pair's_order": {"agree": 2, "disagree": 0, "too_close_to_tell": 1}, "mean_difference": 2.03, "mean_absolute_difference_as_percent_of_the_mean_size": 0.8, "mean_absolute_difference_in_changes_between_members_as_percent_of_their_mean_size": 36.8}}}, {"quantity": "the length of the bond that breaks, in Å", "methods_and_checks": ["Relaxed in PBE0-D3(BJ), in the DFT code. On 33 measured gas-phase bond lengths, PBE0-D3(BJ) is off by a mean of 0.009 Å (0.5%), and passes the marks that were set beforehand."], "members": [{"member": "YCp2(NEt2) (Z = Cp)", "PBE0-D3(BJ)": 2.178}, {"member": "YCl2(NEt2) (Z = Cl)", "PBE0-D3(BJ)": 2.111}, {"member": "Y(NEt2)3 (Z = NEt2, diethylamido)", "PBE0-D3(BJ)": 2.173}]}]}